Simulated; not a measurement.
{"formula": "La2MgRhO6", "space_group": "P2_1/c", "property": "band gap", "method": {"name": "HSE06, without phonons or spin–orbit coupling", "program": "dft", "known_error": "In our one test on a magnet of a 4d or 5d metal HSE06's gap was about 2 eV wider than the measured one, and in 44 magnetic insulators of 3d metals it missed by 0.7 eV on average."}, "notes": ["The least direct gap is taken within one spin.", "HSE06's band edges were sought on its k-mesh, at points where the ground state's bands lie at or near their edges, and where its own levels pointed to a narrower gap. So a place that symmetry doesn't fix is usually taken from those bands, and is only rough.", "An atomic sphere holds only a third to three quarters of a 4d or 5d ion's spin.", "Coordinates of k are in the reciprocal axes of the conventional cell.", "The remaining notes are on the crystal's structure and ground state.", "r²SCAN can choose the wrong magnetic order, or give one to a crystal that really has none."], "caution": "Some of these results are doubtful; see the notes after them.", "structure": {"cell": {"a": 5.583, "b": 5.621, "c": 9.595, "beta": 125.2}, "sites": [["La", "4e", 0.2393, 0.0388, 0.7487], ["Mg", "2a", 0, 0, 0], ["Rh", "2d", 0.5, 0, 0.5], ["O", "4e", 0.1673, 0.2113, 0.4549], ["O", "4e", 0.2531, 0.7176, 0.459], ["O", "4e", 0.3319, 0.0162, 0.2538]], "relaxed_in": "r²SCAN", "starting_structure": "a measured one from the Crystallography Open Database"}, "values": {"band_gap_eV": 1.5, "gap_type": "indirect", "valence_top_at": "near k = (0.5, 0.42, 0)", "conduction_bottom_at": "zone-boundary point k = (0.5, 0, 0)", "least_direct_gap_eV": 1.56, "least_direct_gap_at": "near k = (0.49, 0.4, −0.98)", "sizes_of_the_largest_moments_within_atomic_spheres_μB": {"Rh": 0.57}}, "ground_state": {"method": "r²SCAN", "program": "dft", "energy_above_hull_meV_per_atom": 0, "band_gap_eV": 0.08, "magnetic_order": "ferromagnetic", "kind_of_order_is_decided_in_this_method": false}, "notes_on_the_results": {"notes": ["Both edges belong to the minority spin.", "HSE06 can hold up moments and open a false gap in a compound of a 4d or 5d metal that is really a metal, as many ruthenates and molybdates are.", "The remaining notes are on the crystal's structure and ground state.", "The magnetic order is undecided, since the lowest states are too close to rank with confidence.", "The gap depends on the order: in r²SCAN and on the same k-points, another state, with opposed spins and no net moment, has a gap of 0.28 eV.", "The ground state leaves out spin–orbit coupling, which is strong on Rh, and can change or remove the moments, and with them the order and any gap."]}, "run_times": {"this_property": ["HSE06 single point with band energies, 3 runs (20 atoms, 36 k-points, spin-polarised): from 5.0 min (bands at 9 k-points) to 21 min (bands at 16 k-points) on 16 vCPUs, summing to 33 min."]}}